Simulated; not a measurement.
{"formula": "TlV2Cl6", "space_group": "C2/m", "property": "magnetic ordering temperature, exchange couplings and magnons", "method": {"name": "r²SCAN linear response, with a classical Monte Carlo", "program": "The DFT code and UppASD 6.0.2"}, "notes": ["These values belong to the calculated collinear order, which may well not be the real one, and another order would have others.", "The spins are turned slightly, with all the electrons free to relax, and the energy is mapped on E = −Σ J e·e over pairs of unit vectors, so a positive J favours parallel spins.", "The response leaves out the U with which the crystal was relaxed.", "The Curie–Weiss temperature is much rougher than an ordering temperature, and can have the wrong sign where couplings compete.", "A coupling's neighbours are the number of such pairs that an atom of its first site has, on average.", "The values leave out spin–orbit coupling.", "The remaining notes are on the crystal's structure and ground state.", "r²SCAN+U+rVV10 can choose the wrong magnetic order, or give one to a crystal that really has none.", "With a U, an order of the d orbitals can distort a crystal far more than it really does."], "caution": "Some of these results are doubtful; see the notes after them.", "values": {"curie_temperature_K": 90, "mean_field_temperature_K": 151, "curie_weiss_temperature_K": 151, "model_keeps_the_order": true, "magnon_bandwidth_meV": 58, "spin_wave_stiffness_meV_Å2": 91, "exchange_stiffness_pJ_per_m": 0.76, "mean_spins_with_what_they_induce_μB": {"V": 2.5}, "chief_couplings": [{"pair": "V–V", "distance_Å": 3.66, "neighbours": 1, "J_meV": 13.9}, {"pair": "V–V", "distance_Å": 3.66, "neighbours": 2, "J_meV": 10.3}, {"pair": "V–V", "distance_Å": 6.33, "neighbours": 2, "J_meV": 0.31}, {"pair": "V–V", "distance_Å": 6.33, "neighbours": 4, "J_meV": 0.14}, {"pair": "V–V", "distance_Å": 6.91, "neighbours": 2, "J_meV": 0.28}]}, "structure": {"cell": {"a": 6.335, "b": 10.958, "c": 6.906, "beta": 90.67}, "sites": [["Tl", "2a", 0, 0, 0], ["V", "4h", 0, 0.3329, 0.5], ["Cl", "4i", 0.3771, 0, 0.2961], ["Cl", "8j", 0.1862, 0.1847, 0.6997]], "relaxed_in": "r²SCAN+U+rVV10 (U = 1 eV on V)", "starting_structure": "a calculated one from the Alexandria database"}, "ground_state": {"method": "r²SCAN+U+rVV10", "program": "dft", "energy_above_hull_meV_per_atom": 28, "magnetic_order": "ferromagnetic", "kind_of_order_is_decided_in_this_method": false}, "notes_on_the_results": {"notes": ["An oxide or a halide without a gap is often a false metal, whose couplings can be far from the real crystal's.", "In this calculation it is a metal.", "All of one atom's couplings add up to: V +39.0 meV. The model fades them out between 12 and 24 Å, and each sum is of the faded ones, though the chief couplings are given whole.", "In the model this order is stable against every small turn, so no spiral, canting or other order lies lower.", "The magnons are from linear spin-wave theory without anisotropy. Their stiffness is the geometric mean of three principal values that run from 52 to 130 meV Å². The higher magnons would be broadened by the electrons' spin flips.", "The response is on a k-mesh of 384 points, with a smearing of 0.1 eV.", "A metal's distant couplings converge slowly. In our test on 142 metals of up to 16 atoms, by the force theorem, a k-mesh 1.5 times as fine, with the couplings faded out by 36 Å, changed the mean-field temperature by a median 1%. It changed those stiffnesses and magnon speeds that we would give as values by a median 3%, and one in ten by over 14%, and it reversed the order's stability against small turns in 9 of the metals.", "The remaining notes are on the crystal's structure and ground state.", "The crystal's relaxation began in space group P-31m with 9 atoms in the primitive cell, and didn't keep that symmetry.", "The magnetic order is undecided, since the lowest states are too close to rank with confidence.", "The crystal comes out as a metal with its U, which suits insulators: a U favours moments, and an order of charges or orbitals that would open a gap can be missed."]}, "run_times": {"this_property": ["r²SCAN single point (9 atoms, 60 k-points, spin-polarised, light settings): 27 s on 4 vCPUs (Intel Xeon).", "r²SCAN single point with exchange couplings (9 atoms, 384 k-points, spin-polarised): 23 min on 4 vCPUs (Intel Xeon).", "UppASD, classical Heisenberg Monte Carlo temperature scan with the model's ground state and spin waves (2 spins and 510 couplings per cell, supercells of some thousands of spins): 3.2 min on 2 vCPUs (AMD EPYC).", "Together these used 99 vCPU-minutes."]}}